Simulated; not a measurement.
{"formula": "LaRh2In5", "space_group": "Immm", "property": "orbital make-up of the electronic states", "method": {"name": "r²SCAN, with Löwdin's projections of the states", "program": "our DFT code", "known_error": "In our tests on 61 crystals, our DFT code and VASP agreed within 0.05 eV on a centre and 1 point on a share nine times in ten, but another choice of orbitals often changes a share by 10 to 60% of itself, and typically moves a centre by 0.1 eV, or by 0.3 for an early metal's d and 0.7 for a metal's p."}, "notes": ["Our DFT code projects the states on free atoms' orbitals, made orthogonal by Löwdin's method, and our own script averages over energy, so counts and shares are approximate.", "A shell's centre is the mean energy of the middle 80% of its filled states, over all its element's atoms, and its marks are the means around their 10% and 90% points. Its count includes its share of the bonds, so a formally empty shell has one too.", "Energies are from the Fermi level, and states are counted down to −12 eV, or −17 for La 5d, In 5s and In 5p. A shell may have gaps between its marks, so its centre is a mean and needn't be a level. Weight in a distant band can pull a mark far out, and the centre too.", "Densities of states are of both spins, and are converged to about 5%, except beside narrow peaks and in dips. Those at the Fermi level are averaged over about 0.1 eV, so beside a steep edge they take in its tail.", "The rest of the states lies in shells that aren't named, such as most elements' outer s, or in no orbital, as between the atoms. Most metals' empty p shells aren't projected on, so their neighbours' counts and shares take in part of that weight.", "The d shell of La is wide enough to take in part of the neighbours' states, so its weight in the filled states and at the Fermi level can be too high.", "The f shell of La is empty in the free atom, so its count is mixed in from other states, and its weight in the filled states and at the Fermi level depends much on the projection.", "These states are calculated without spin–orbit coupling, which would split In 5p."], "structure": {"cell": {"a": 4.294, "b": 7.96, "c": 10.565}, "sites": [["La", "2a", 0, 0, 0], ["Rh", "4j", 0.5, 0, 0.2534], ["In", "2d", 0.5, 0, 0.5], ["In", "8l", 0, 0.1941, 0.3456]], "relaxed_in": "r²SCAN", "starting_structure": "a calculated one from the Alexandria database"}, "values": {"filled_shells": {"La 5d": {"electrons_per_atom": 1.9, "centre_eV": -2.04, "lower_mark_eV": -5.6, "upper_mark_eV": -0.4}, "La 4f": {"electrons_per_atom": 0.2, "centre_eV": -1.24, "lower_mark_eV": -3.4, "upper_mark_eV": -0.1}, "Rh 4d": {"electrons_per_atom": 8.5, "centre_eV": -2.24, "lower_mark_eV": -3.8, "upper_mark_eV": -0.9}, "In 5s": {"electrons_per_atom": 1.0, "centre_eV": -5.87, "lower_mark_eV": -8.8, "upper_mark_eV": -2.3}, "In 5p": {"electrons_per_atom": 2.0, "centre_eV": -3.23, "lower_mark_eV": -7.4, "upper_mark_eV": -0.6}}, "states_at_the_fermi_level_per_eV_per_atom": 0.45, "mean_states_per_eV_per_atom_in_ranges_from_the_fermi_level": {"−1.5 to 0 eV": 0.62, "−0.3 to 0 eV": 0.51, "0 to 0.3 eV": 0.4, "0 to 1.5 eV": 0.42}, "shares_at_the_fermi_level_percent": {"In 5p": 44, "Rh 4d": 28, "La 5d": 14, "In 5s": 5, "La 4f": 3, "the rest": 6}, "states_at_the_fermi_level_per_eV_per_atom_of_its_element": {"La 5d": 0.5, "La 4f": 0.11, "Rh 4d": 0.52, "In 5s": 0.038, "In 5p": 0.32}}, "ground_state": {"method": "r²SCAN", "program": "our DFT code", "energy_above_hull_meV_per_atom": 51, "magnetic_order": "none"}, "notes_on_the_results": {"notes": ["Within 1.5 eV of the Fermi level the density of states, per eV and atom and averaged over about 0.1 eV, is highest (0.87) at the lower end of that range. Within 1.5 eV of the Fermi level it is lowest (0.31) at +0.40 eV."]}, "run_times": {"this_property": ["Our DFT code, r²SCAN single point with density of states (8 atoms, 9×9×9 k-mesh, 17×17×17 k-mesh for the density of states): 50 s on 16 vCPUs (AMD EPYC)."]}}